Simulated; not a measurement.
{"formula": "Mg3ZnO4", "space_group": "P4/mmm", "property": "dielectric response", "method": {"name": "r²SCAN perturbation theory, at 0 K", "program": "dft", "known_error": "In our tests against measurements, in r²SCAN, electronic permittivities of main-group and closed-shell compounds were typically 4% too high (65 crystals), and static ones under 20 were 4% off (85, mostly measured at room temperature)."}, "notes": ["The indices and the reflectance, at normal incidence, hold well below the gap and above the vibrations, and the polarisability is by Clausius and Mossotti's relation. A single permittivity is a mean over directions, and the single index and the reflectance follow from the mean electronic permittivity. The principal indices are listed lowest first, and the birefringence is their spread.", "Tensors have x along a and y in the plane of a and b, and a Born tensor is that of the atom at its site's listed position, with a row for each direction of the field. An element's sites are numbered in the structure's order.", "The listed frequencies are harmonic, at Γ and transverse, with each degenerate set given once. Stability away from Γ wasn't calculated.", "The remaining notes are on the crystal's structure and ground state.", "The gap in r²SCAN is typically 20 to 30% too narrow, by our tests."], "structure": {"cell": {"a": 2.987, "c": 8.439}, "sites": [["Mg", "1a", 0, 0, 0], ["Mg", "2h", 0.5, 0.5, 0.2505], ["Zn", "1b", 0, 0, 0.5], ["O", "1c", 0.5, 0.5, 0], ["O", "1d", 0.5, 0.5, 0.5], ["O", "2g", 0, 0, 0.2476]], "relaxed_in": "r²SCAN", "starting_structure": "a calculated one from the Alexandria database"}, "values": {"static_permittivity": 12.3, "electronic_permittivity": 3.4, "ionic_permittivity": 8.87, "refractive_index": 1.84, "principal_refractive_indices": [1.83, 1.85, 1.85], "birefringence": 0.02, "reflectance_below_the_gap": 0.088, "electronic_polarisability_Å3_per_formula_unit": 7.98, "static_permittivity_tensor": [[12.4, 0, 0], [0, 12.4, 0], [0, 0, 11.9]], "electronic_permittivity_tensor": [[3.42, 0, 0], [0, 3.42, 0], [0, 0, 3.35]], "born_charges_e": [{"site": "Mg1", "mean": 2.05, "tensor": [[1.98, 0, 0], [0, 1.98, 0], [0, 0, 2.19]]}, {"site": "Mg2", "mean": 2.0, "tensor": [[2.0, 0, 0], [0, 2.0, 0], [0, 0, 2.01]]}, {"site": "Zn", "mean": 2.28, "tensor": [[2.36, 0, 0], [0, 2.36, 0], [0, 0, 2.11]]}, {"site": "O1", "mean": -2.05, "tensor": [[-1.99, 0, 0], [0, -1.99, 0], [0, 0, -2.18]]}, {"site": "O2", "mean": -2.19, "tensor": [[-2.43, 0, 0], [0, -2.43, 0], [0, 0, -1.72]]}, {"site": "O3", "mean": -2.04, "tensor": [[-1.96, 0, 0], [0, -1.96, 0], [0, 0, -2.21]]}], "infrared_active_frequencies_cm-1": [150, 233, 266, 345, 371, 394, 396, 432, 529, 586], "permittivity_that_each_adds": [0.39, 0.63, 0.21, 3.84, 1.05, 1.13, 1.57, 0.01, 0.03, 0.02], "other_optical_frequencies_cm-1": [208, 317, 406, 623], "highest_polar_longitudinal_frequency_cm-1": 694}, "ground_state": {"method": "r²SCAN", "program": "dft", "energy_above_hull_meV_per_atom": 24, "magnetic_order": "none"}, "notes_on_the_results": {"notes": ["Of the 8.87 that the ions add to the mean permittivity, 3.84 comes from the vibration at 345 cm⁻¹ (kinetic energy 76% O and 20% Mg), 1.57 from that at 396 cm⁻¹ (71% O and 28% Mg) and 1.13 from that at 394 cm⁻¹ (72% Mg and 27% O). The lowest vibration that adds 0.1 or more is at 150 cm⁻¹ (59% Zn, 25% Mg and 15% O), and adds 0.39. The polar vibrations' mean frequency, weighted by what each adds and taken over inverse squares, is 315 cm⁻¹.", "The lowest optical vibration's kinetic energy is 59% Zn, 25% Mg and 15% O, and the highest one's 73% O and 27% Mg.", "The structure's symmetry forbids piezoelectricity."]}, "run_times": {"this_property": ["r²SCAN DFPT Γ-point phonons, permittivity and Born charges with their ground state (8 atoms, 128 k-points, further k-points of its own for the field's response): 21 s on 4 vCPUs (AMD EPYC)."]}}